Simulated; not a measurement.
{"material": "amorphous SiO₂/largely crystalline HfO₂ with an oxide layer of 75% Ge and 25% Al", "family": "dipole layers between amorphous silica and largely crystalline hafnia", "design": {"dopant": "Ge", "codopant": "Al", "share": 25}, "added_cations_1e14_per_cm2": {"Al": 1.81, "Ge": 5.44}, "method": "Learned potentials made this structure. NEP89 quenched the two films, and PET-MAD relaxed them, and then, with every mass set to 25 u, melted the middle of the stack at 5000 K, held it at 3200 K for 4.5 ps, cooled it to 1400 K in 9 ps and then to 100 K, and relaxed it. r²SCAN at 500 eV (PAW, Γ point, dipole correction) then relaxed it for up to 12 steps, towards 0.12 eV/Å. Atoms tagged 0 stayed where the potentials put them, and those tagged 2 moved as one body. The undoped stacks' and crystalline oxides' values were calculated beforehand in the DFT code, with the same PAW files. A threshold shift is the vacuum step of a blank, which is the same stack with a layer of HfO₂, less this stack's.", "check_against_measurements": "This method missed its check: for six elements, differences between mean shifts were 0.32 V off, where 0.25 was allowed and predicting no change gives 0.44. That supports a large change's direction, and not its size. The other quantities are unchecked. Measured with Al alone, in other stacks: +40 mV for each 10¹⁴/cm² (Suarez-Segovia et al., IEEE Electron Device Letters), and +0.12 V for 0.56 nm of its oxide (Zheng et al., IEEE Transactions on Electron Devices, 2022). No measured shift was compared for Ge.", "limits": "There is no silicon channel, gate metal or fixed charge, and the layer was put at the interface by hand. The potentials have no explicit long-range electrostatics. PET-MAD's energies favour large dipoles more than r²SCAN's do, so it probably exaggerates differences between layers. The slab's free faces can set its gap. The melt's height is fixed by an assumed volume for each oxide, which the added thickness mostly repeats.", "note": "This is one small glass. Its step scatters from glass to glass by 0.6 to 1.2 V, depending on the layer, so only the mean of many is a prediction. A state's shares are as the DFT code divides it among the atoms, and another division would give other shares.", "zero_of_the_shifts": "The blank only adds HfO₂ to HfO₂, which should shift nothing, yet its vacuum step lies 0.26 ± 0.05 V from that of the stack with no layer, for an unknown cause. So the zero of these shifts is unsure by about that much, and those from the blank were mostly more negative than the measured ones.", "threshold_shift_of_all_cells_V": {"mean": 0.017, "standard_error": 0.077, "cells": 126, "mean_from_the_stack_with_no_layer": 0.277}, "r2SCAN": {"vacuum_step_hafnia_less_silica_eV": -2.793, "slab_gap_eV": 3.374, "highest_filled_state_shares": {"O": 0.95, "Si": 0.03, "Hf": 0.0, "Ge": 0.0, "Al": 0.01}, "lowest_empty_state_shares": {"O": 0.48, "Si": 0.0, "Hf": 0.23, "Ge": 0.28, "Al": 0.0}, "threshold_shift_V": 0.964, "largest_force_left_eV_per_angstrom": 0.085, "dopants": {"Al": {"effective_coordination_number": 4.42, "oxygen_bond_angstrom": 1.788, "share_of_its_oxygens_on_Si": 0.38, "share_of_its_oxygens_on_Hf": 0.75}, "Ge": {"effective_coordination_number": 4.16, "oxygen_bond_angstrom": 1.77, "share_of_its_oxygens_on_Si": 0.29, "share_of_its_oxygens_on_Hf": 0.67}}, "Si_O_Si_bridges": 42, "oxygens_on_one_Si": 12, "O_O_bonds": 0}, "structure_from_the_learned_potentials": {"cell_angstrom": [10.5, 10.5, 29.0], "elements": "O O Si O O Si O O O O Si Si O Si O O Si Si Si O Si O O O Si Si O O O O Si Si O O O O Si O O O O O Si O Si Si O Si O O O O Si O O O O O O O O Si O Si Si Si O O Si O O O O O Hf O O O O O O Hf Hf Hf Hf O Hf Hf O O O O O O O Hf O Hf O O O O O O Hf O Hf Hf O O Hf O Hf O O O O O Hf Hf Hf O O Hf O O O Hf O O O Hf Hf O O Hf O O O O Hf Hf O O O O Ge O O Ge O O Al O O O O O O Ge O Ge Al O Ge Ge O", "tags": "10011100110111100111001010010100011010000001010000110001011001111111010121122121211112211111222221211221122211222122111111112222111221221211222211111111111111111111111", "positions_angstrom": [[0.333, 5.339, 11.505], [4.109, 6.675, 7.45], [1.584, 4.051, 7.973], [9.335, 9.585, 12.414], [0.685, 7.797, 12.493], [1.096, 3.979, 11.047], [2.352, 7.379, 5.697], [8.678, 5.124, 7.59], [3.431, 1.851, 10.291], [8.665, 3.549, 9.663], [1.629, 8.667, 6.417], [0.029, 6.34, 12.739], [8.091, 10.28, 15.161], [1.976, 8.791, 9.621], [4.615, 2.61, 15.477], [1.655, 8.47, 8.043], [7.398, 9.168, 8.506], [3.499, 7.303, 11.69], [6.977, 0.27, 10.914], [3.065, 4.797, 15.09], [3.836, 0.393, 6.275], [2.869, 3.189, 7.505], [3.087, 6.448, 13.027], [0.127, 3.354, 7.809], [2.292, 6.035, 14.39], [7.943, 5.652, 6.226], [7.91, 9.407, 5.406], [0.693, 9.429, 10.413], [6.96, 10.434, 7.586], [2.398, 7.491, 10.502], [5.672, 6.67, 7.87], [6.789, 10.482, 5.965], [5.194, 10.15, 5.725], [3.231, 9.787, 9.783], [3.992, 8.766, 12.228], [5.534, 3.272, 6.631], [0.363, 9.323, 12.006], [0.074, 8.82, 5.929], [6.182, 8.06, 8.565], [6.534, 6.389, 6.538], [7.602, 4.289, 5.354], [2.514, 9.981, 6.023], [3.943, 3.288, 6.276], [5.62, 0.577, 10.05], [9.007, 8.393, 6.132], [4.151, 1.698, 14.134], [3.984, 0.674, 7.88], [2.973, 6.073, 6.444], [8.116, 2.613, 7.257], [3.692, 1.853, 5.521], [0.036, 2.742, 11.187], [1.675, 4.273, 9.566], [9.042, 3.619, 8.104], [3.614, 4.779, 5.621], [7.008, 1.477, 5.321], [4.656, 6.529, 10.92], [8.846, 6.849, 5.579], [2.458, 3.667, 11.892], [7.03, 5.651, 11.15], [8.65, 8.45, 7.73], [5.913, 5.393, 8.838], [4.099, 0.606, 9.492], [8.024, 1.488, 11.077], [8.884, 2.87, 11.134], [3.844, 2.963, 11.402], [5.658, 5.362, 10.444], [8.937, 6.558, 13.006], [4.942, 3.947, 10.777], [7.038, 2.917, 6.091], [7.729, 9.633, 10.003], [1.665, 5.462, 7.195], [4.587, 2.333, 12.724], [0.517, 5.946, 23.673], [3.833, 7.59, 17.807], [2.974, 4.027, 19.554], [8.157, 7.687, 21.664], [5.437, 0.692, 21.859], [6.832, 5.809, 19.672], [8.202, 2.435, 23.619], [1.087, 7.063, 19.237], [0.512, 2.446, 23.678], [3.192, 8.7, 16.169], [2.799, 7.938, 19.501], [8.055, 7.622, 19.519], [7.095, 4.308, 15.756], [0.51, 9.448, 23.679], [6.91, 4.186, 23.246], [5.412, 6.3, 18.233], [9.433, 1.284, 17.525], [4.262, 2.463, 19.984], [6.671, 3.918, 17.793], [1.74, 2.235, 19.424], [8.157, 4.184, 21.661], [8.202, 9.432, 23.625], [5.436, 4.191, 21.856], [1.659, 7.697, 23.25], [0.187, 0.694, 21.862], [3.005, 0.558, 19.402], [2.907, 7.703, 21.663], [2.023, 9.556, 18.592], [9.47, 4.349, 18.146], [8.157, 0.683, 21.666], [5.436, 7.694, 21.858], [9.477, 2.445, 19.926], [5.567, 2.178, 18.295], [0.185, 7.696, 21.863], [4.321, 2.442, 22.145], [6.908, 7.687, 23.249], [6.484, 7.944, 18.454], [6.521, 10.272, 12.396], [1.657, 0.696, 23.253], [8.206, 5.931, 23.619], [9.573, 2.441, 22.148], [6.907, 2.412, 19.874], [5.76, 2.44, 23.673], [2.953, 9.448, 23.624], [7.788, 2.506, 15.552], [4.094, 9.457, 20.114], [7.928, 4.121, 19.535], [8.369, 8.781, 13.925], [0.299, 2.751, 18.141], [3.954, 3.904, 17.743], [1.619, 2.806, 16.652], [8.244, 0.828, 19.391], [2.908, 4.194, 21.66], [2.958, 5.946, 23.614], [2.955, 2.449, 23.622], [9.575, 5.94, 22.147], [4.7, 8.219, 14.971], [1.301, 4.625, 18.627], [9.328, 5.908, 20.081], [9.571, 9.443, 22.151], [6.906, 0.686, 23.25], [8.897, 9.444, 19.881], [5.764, 5.94, 23.67], [4.325, 5.943, 22.142], [3.949, 5.89, 19.839], [0.187, 4.191, 21.862], [8.8, 5.247, 15.816], [4.062, 0.938, 17.827], [1.662, 4.194, 23.248], [4.32, 9.444, 22.149], [5.76, 9.439, 23.677], [2.908, 0.7, 21.667], [1.302, 10.357, 12.85], [9.911, 8.039, 15.094], [8.995, 6.957, 16.064], [1.925, 10.088, 15.655], [10.323, 1.433, 14.826], [10.482, 5.844, 18.705], [7.455, 7.664, 15.657], [2.537, 1.874, 14.26], [6.021, 6.948, 14.863], [8.428, 3.722, 12.412], [0.771, 5.647, 14.014], [2.204, 7.217, 15.494], [6.504, 8.003, 13.399], [5.682, 5.86, 16.317], [4.633, 0.165, 14.296], [5.258, 9.308, 13.29], [9.32, 7.05, 17.84], [8.869, 1.173, 15.769], [7.724, 5.29, 12.646], [6.6, 5.353, 14.052], [1.307, 0.625, 14.417], [3.158, 3.452, 16.168], [6.83, 0.679, 18.07]]}, "structure_after_r2SCAN": {"cell_angstrom": [10.5, 10.5, 29.0], "elements": "O O Si O O Si O O O O Si Si O Si O O Si Si Si O Si O O O Si Si O O O O Si Si O O O O Si O O O O O Si O Si Si O Si O O O O Si O O O O O O O O Si O Si Si Si O O Si O O O O O Hf O O O O O O Hf Hf Hf Hf O Hf Hf O O O O O O O Hf O Hf O O O O O O Hf O Hf Hf O O Hf O Hf O O O O O Hf Hf Hf O O Hf O O O Hf O O O Hf Hf O O Hf O O O O Hf Hf O O O O Ge O O Ge O O Al O O O O O O Ge O Ge Al O Ge Ge O", "tags": "10011100110111100111001010010100011010000001010000110001011001111111010121122121211112211111222221211221122211222122111111112222111221221211222211111111111111111111111", "positions_angstrom": [[0.39, 5.22, 11.491], [4.109, 6.675, 7.45], [1.584, 4.051, 7.973], [9.436, 9.482, 12.399], [0.774, 7.691, 12.459], [1.154, 3.862, 11.029], [2.352, 7.379, 5.697], [8.678, 5.124, 7.59], [3.45, 1.79, 10.249], [8.698, 3.487, 9.669], [1.629, 8.667, 6.417], [0.126, 6.233, 12.708], [8.208, 9.997, 15.087], [2.052, 8.722, 9.6], [4.833, 2.487, 15.323], [1.655, 8.47, 8.043], [7.398, 9.168, 8.506], [3.56, 7.225, 11.67], [7.006, 0.192, 10.92], [3.162, 4.643, 14.999], [3.836, 0.393, 6.275], [2.869, 3.189, 7.505], [3.137, 6.329, 12.98], [0.127, 3.354, 7.809], [2.374, 5.904, 14.348], [7.943, 5.652, 6.226], [7.91, 9.407, 5.406], [0.776, 9.351, 10.4], [6.96, 10.434, 7.586], [2.488, 7.401, 10.456], [5.672, 6.67, 7.87], [6.789, 10.482, 5.965], [5.194, 10.15, 5.725], [3.321, 9.697, 9.776], [4.014, 8.676, 12.262], [5.534, 3.272, 6.631], [0.459, 9.226, 11.981], [0.074, 8.82, 5.929], [6.182, 8.06, 8.565], [6.534, 6.389, 6.538], [7.602, 4.289, 5.354], [2.514, 9.981, 6.023], [3.943, 3.288, 6.276], [5.65, 0.525, 10.069], [9.007, 8.393, 6.132], [4.31, 1.528, 14.03], [3.984, 0.674, 7.88], [2.973, 6.073, 6.444], [8.116, 2.613, 7.257], [3.692, 1.853, 5.521], [0.094, 2.624, 11.147], [1.728, 4.22, 9.569], [9.042, 3.619, 8.104], [3.614, 4.779, 5.621], [7.008, 1.477, 5.321], [4.787, 6.496, 10.979], [8.846, 6.849, 5.579], [2.504, 3.545, 11.896], [7.136, 5.514, 11.062], [8.65, 8.45, 7.73], [5.913, 5.393, 8.838], [4.139, 0.544, 9.475], [8.053, 1.409, 11.098], [8.944, 2.766, 11.111], [3.891, 2.879, 11.357], [5.713, 5.302, 10.432], [9.02, 6.442, 12.941], [4.966, 3.904, 10.768], [7.038, 2.917, 6.091], [7.773, 9.586, 10.003], [1.665, 5.462, 7.195], [4.678, 2.166, 12.614], [0.758, 5.492, 23.487], [4.088, 7.097, 17.66], [3.195, 3.552, 19.383], [8.398, 7.233, 21.478], [5.678, 0.238, 21.674], [7.072, 5.398, 19.588], [8.442, 1.982, 23.433], [1.311, 6.699, 18.921], [0.752, 1.992, 23.492], [3.297, 8.518, 16.206], [3.065, 7.443, 19.304], [8.272, 7.195, 19.336], [7.14, 4.02, 15.529], [0.751, 8.995, 23.494], [7.15, 3.733, 23.06], [5.636, 5.809, 18.097], [9.615, 0.894, 17.406], [4.53, 1.987, 19.761], [6.791, 3.682, 17.662], [1.996, 1.737, 19.208], [8.398, 3.731, 21.475], [8.442, 8.978, 23.439], [5.677, 3.738, 21.67], [1.9, 7.243, 23.065], [0.427, 0.24, 21.676], [3.305, 0.126, 19.166], [3.148, 7.249, 21.478], [2.428, 9.094, 18.22], [9.681, 3.949, 17.909], [8.398, 0.23, 21.48], [5.677, 7.241, 21.672], [9.718, 2.028, 19.769], [5.852, 1.774, 18.028], [0.425, 7.243, 21.678], [4.562, 1.988, 21.959], [7.148, 7.233, 23.063], [6.698, 7.482, 18.299], [6.586, 10.119, 12.382], [1.898, 0.243, 23.068], [8.447, 5.477, 23.433], [9.813, 1.987, 21.962], [7.161, 2.014, 19.621], [6.001, 1.986, 23.487], [3.193, 8.994, 23.438], [7.8, 2.156, 15.621], [4.307, 9.01, 19.932], [8.158, 3.736, 19.337], [8.462, 8.528, 13.81], [0.501, 2.346, 18.003], [4.12, 3.621, 17.583], [1.804, 2.602, 16.549], [8.483, 0.394, 19.208], [3.149, 3.741, 21.474], [3.198, 5.493, 23.428], [3.196, 1.996, 23.436], [9.815, 5.487, 21.961], [4.824, 8.047, 14.968], [1.432, 4.169, 18.737], [9.58, 5.483, 19.899], [9.811, 8.99, 21.965], [7.147, 0.233, 23.065], [9.14, 9.015, 19.714], [6.005, 5.486, 23.484], [4.565, 5.49, 21.956], [4.163, 5.444, 19.711], [0.427, 3.738, 21.676], [8.847, 4.94, 15.623], [4.328, 0.541, 17.579], [1.903, 3.74, 23.063], [4.561, 8.99, 21.963], [6.0, 8.986, 23.491], [3.148, 0.247, 21.481], [1.421, 10.262, 12.797], [10.018, 7.806, 14.997], [9.115, 6.646, 15.886], [2.074, 9.913, 15.564], [10.444, 1.277, 14.793], [10.687, 5.449, 18.499], [7.576, 7.381, 15.545], [2.701, 1.736, 14.259], [6.102, 6.739, 14.779], [8.524, 3.595, 12.425], [0.844, 5.523, 13.99], [2.307, 7.043, 15.491], [6.571, 7.808, 13.319], [5.814, 5.537, 16.149], [4.778, 0.018, 14.271], [5.346, 9.132, 13.284], [9.487, 6.639, 17.663], [8.977, 0.887, 15.672], [7.824, 5.167, 12.549], [6.66, 5.165, 13.901], [1.445, 0.482, 14.373], [3.313, 3.25, 15.988], [7.041, 0.211, 17.925]]}, "run_times": ["melt and quench of 2 cells with the learned potential PET-MAD, 64 runs (167 atoms): 1,915 to 5,042 s each on 4 vCPUs (AMD EPYC, Intel Xeon).", "r²SCAN relaxation, 128 runs (167 atoms): 102 to 1,306 s each on 16 vCPUs (AMD EPYC, Intel Xeon).", "HSE06 single point, 4 runs (167 atoms): 376 to 426 s each on 16 vCPUs (AMD EPYC)."]}